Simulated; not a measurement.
{"formula": "TiFe4Sn", "space_group": "F-43m", "property": "plasma frequency and Fermi velocity", "method": {"name": "r²SCAN", "program": "The DFT code and BoltzTraP2 26.3.1", "known_error": "In our tests on 28 metals, its plasma frequencies missed the measured ones by 13% in the median and were mostly too high, most of all in the magnets Fe and FeSn, at 1.7 and 2.6 times the measured."}, "notes": ["BoltzTraP2 interpolated the bands from 560 irreducible k-points. The sums over the Fermi surface are at 300 K, without spin–orbit coupling. The plasma frequency is Drude's, unscreened. All electrons are taken to have one mean free path λ, which isn't calculated. Correlations that make electrons heavier are left out.", "These are the figures of the magnetic order that is given, and can change much with that order.", "The remaining notes are on the crystal's structure and ground state.", "r²SCAN puts the magnetic metals Cr, Fe and Co too low in energy beside many of their compounds, so one that has been made can seem unstable, most of all where that element is among its competing phases.", "r²SCAN can give a metal moments that are too large, or that the real one lacks, and can choose the wrong order."], "values": {"plasma_frequency_eV": 2.09, "rms_fermi_velocity_1e5_m_per_s": 2.75, "resistivity_times_mean_free_path_1e-16_ohm_m2": 34.5, "spin_polarisation_of_current_percent": 63}, "structure": {"cell": {"a": 6.923}, "sites": [["Ti", "4a", 0, 0, 0], ["Fe", "16e", 0.6251, 0.6251, 0.6251], ["Sn", "4c", 0.25, 0.25, 0.25]], "relaxed_in": "r²SCAN", "starting_structure": "a calculated one from the Alexandria database"}, "ground_state": {"method": "r²SCAN", "program": "dft", "energy_above_hull_meV_per_atom": 6, "magnetic_order": "ferrimagnetic"}, "notes_on_the_results": {"notes": ["The mean plasma frequency is 1.88 eV for the majority spin and 0.90 eV for the minority spin, which add in squares. In these sums the two spins have 0.17 and 0.13 states per eV and atom, with root-mean-square velocities of 3.28 and 1.82 × 10⁵ m/s. With one relaxation time, the current's spin polarisation is 63%, in favour of the majority spin."]}, "run_times": {"this_property": ["r²SCAN single point with band energies, 2 runs (6 atoms, 10×10×10 k-mesh, spin-polarised): 20 s (bands at 45 k-points) and 27 s (bands at 104 k-points) on 4 vCPUs (AMD EPYC).", "r²SCAN single point with band energies, 5 runs (6 atoms, 10×10×10 k-mesh, spin-polarised): from 12 s (bands at 220 k-points) to 21 s (bands at 320 k-points) on 16 vCPUs (AMD EPYC), summing to 86 s.", "BoltzTraP2, band interpolation and Boltzmann transport, 4 runs (6 atoms, 10 bands): from 6 s (45 irreducible k-points) to 11 s (560 irreducible k-points) on 4 vCPUs (AMD EPYC), summing to 29 s.", "Together these used 28 vCPU-minutes."]}}